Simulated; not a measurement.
{"formula": "YAuPb", "space_group": "F-43m", "property": "optical response and colour of a metal", "method": {"name": "r²SCAN", "program": "dft", "known_error": "In our tests on 21 metals, its reflectance near 633 nm missed the measured one by 4 percentage points in the median, but by 19 to 28 in copper, TiN and AuAl₂, and in an earlier test by 38 in VN."}, "notes": ["The spectrum is that of independent particles, without local fields or spin–orbit coupling. The free electrons' damping isn't calculated, but taken as 0.1 eV. The transitions between bands are smeared by 0.1 eV, and their lifetimes, which would smooth peaks and dips, are left out.", "A reflectance is a flat surface's at normal incidence, and the colour is that of its mirror reflection in daylight. They and ε are means over polarisations. The film is free-standing and has that mean ε, and the sunlight is AM1.5G. The sphere is far smaller than the wavelength, and a value for a range is a mean over photon energy.", "r²SCAN puts the filled d bands of Au too high, so any transitions from them begin too low, in a true metal by some tenths of an eV."], "caution": "Some of these results are doubtful; see the notes after them.", "structure": {"cell": {"a": 6.796}, "sites": [["Y", "4a", 0, 0, 0], ["Au", "4c", 0.25, 0.25, 0.25], ["Pb", "4b", 0.5, 0.5, 0.5]], "relaxed_in": "r²SCAN", "starting_structure": "a measured one from the Crystallography Open Database"}, "values": {"unscreened_plasma_energy_of_free_electrons_eV": null, "lowest_plasmon_eV": null, "interband_onset_eV": null, "reflectance_percent": {"450 nm": 53, "550 nm": 57, "633 nm": 57, "650 nm": 57}, "permittivity_at_633_nm": {"ε1": 10, "ε2": 32}, "interband_ε2": {"0.5 eV": 8.7, "0.75 eV": 11, "1 eV": 12, "1.25 eV": 15, "1.5 eV": 25, "2 eV": 31, "3 eV": 13, "5 eV": 6.9}, "colour_CIELAB": {"L*": 80, "a*": -1, "b*": 4, "C*": 4}, "sunlight_absorbed_by_an_opaque_piece_percent": 47, "daylight_through_a_10_nm_film_percent": 16, "absorption_of_a_small_sphere_in_water_um2_per_um3": {"400 to 700 nm": 13, "700 to 1350 nm": 2.0}, "mean_interband_ε2_from_800_to_2500_nm": 14}, "ground_state": {"method": "r²SCAN", "program": "dft", "energy_above_hull_meV_per_atom": 0, "magnetic_order": "none"}, "notes_on_the_results": {"notes": ["In this method it is a semimetal, whose few free carriers depend on how the Fermi level is smeared. Their plasma energy comes out about 0.5 eV, which is too rough to count as a value, and the plasmon gets none either.", "Up to 8 eV, the mean ε₂ of the transitions between bands has local peaks of 33 at 1.8 eV and 16 at 3.7 eV. It is already over 1 at 0.3 eV, the lowest energy that is looked at, so no onset is given.", "Between 0.5 and 5 eV, a small sphere of it in water absorbs with its most prominent peak at 3.16 eV, where its cross-section for each volume is 26 μm² per μm³ and ε is 0.28 + 12i. By 5 eV that cross-section has risen further, to 71. The sphere's plasmon needs ε₁ near −3.5 and a small ε₂.", "The remaining notes are on the crystal's structure and ground state.", "The ground state's bands, in r²SCAN, touch or overlap only slightly, and that functional can close a real gap.", "Spin–orbit coupling takes the ground state's density of states at the Fermi level from 0.03 to 0.07 per eV per atom."]}, "run_times": {"this_property": ["r²SCAN single point with independent-particle optics (3 atoms, 9×9×9 k-mesh, 28 empty bands): 49 s on 4 vCPUs (AMD EPYC)."]}}